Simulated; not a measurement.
{"formula": "HfCuAl", "space_group": "P-62m", "property": "orbital make-up of the electronic states", "method": {"name": "r²SCAN, with Löwdin's projections of the states", "program": "our DFT code", "known_error": "In our tests on 61 crystals, our DFT code and VASP agreed within 0.05 eV on a centre and 1 point on a share nine times in ten, but another choice of orbitals often changes a share by 10 to 60% of itself, and typically moves a centre by 0.1 eV, or by 0.3 for an early metal's d and 0.7 for a metal's p."}, "notes": ["Our DFT code projects the states on free atoms' orbitals, made orthogonal by Löwdin's method, and our own script averages over energy, so counts and shares are approximate.", "A shell's centre is the mean energy of the middle 80% of its filled states, over all its element's atoms, and its marks are the means around their 10% and 90% points. Its count includes its share of the bonds, so a formally empty shell has one too.", "Energies are from the Fermi level, and states are counted down to −12 eV, or −17 for Hf 5d and Al 3p. A shell may have gaps between its marks, so its centre is a mean and needn't be a level. Weight in a distant band can pull a mark far out, and the centre too.", "Densities of states are of both spins, and are converged to about 5%, except beside narrow peaks and in dips. Those at the Fermi level are averaged over about 0.1 eV, so beside a steep edge they take in its tail.", "The rest of the states lies in shells that aren't named, such as most elements' outer s, or in no orbital, as between the atoms. Most metals' empty p shells aren't projected on, so their neighbours' counts and shares take in part of that weight.", "These states are calculated without spin–orbit coupling, which would split Hf 5d."], "structure": {"cell": {"a": 6.495, "c": 3.954}, "sites": [["Hf", "3f", 0.42, 0, 0], ["Cu", "1a", 0, 0, 0], ["Cu", "2d", "1/3", "2/3", 0.5], ["Al", "3g", 0.7536, 0, 0.5]], "relaxed_in": "r²SCAN", "starting_structure": "a calculated one from the Alexandria database"}, "values": {"filled_shells": {"Hf 5d": {"electrons_per_atom": 3.1, "centre_eV": -2.39, "lower_mark_eV": -5.5, "upper_mark_eV": -0.5}, "Cu 3d": {"electrons_per_atom": 9.6, "centre_eV": -4.05, "lower_mark_eV": -4.8, "upper_mark_eV": -3.1}, "Al 3p": {"electrons_per_atom": 2.6, "centre_eV": -3.39, "lower_mark_eV": -7.0, "upper_mark_eV": -0.8}}, "states_at_the_fermi_level_per_eV_per_atom": 0.28, "mean_states_per_eV_per_atom_in_ranges_from_the_fermi_level": {"−1.5 to 0 eV": 0.53, "−0.3 to 0 eV": 0.26, "0 to 0.3 eV": 0.32, "0 to 1.5 eV": 0.56}, "shares_at_the_fermi_level_percent": {"Hf 5d": 62, "Al 3p": 19, "Cu 3d": 11, "the rest": 8}, "states_at_the_fermi_level_per_eV_per_atom_of_its_element": {"Hf 5d": 0.52, "Cu 3d": 0.093, "Al 3p": 0.16}}, "ground_state": {"method": "r²SCAN", "program": "our DFT code", "energy_above_hull_meV_per_atom": 0, "magnetic_order": "none"}, "notes_on_the_results": {"notes": ["Within 1.5 eV of the Fermi level the density of states, per eV and atom and averaged over about 0.1 eV, is highest (0.94) at +0.75 eV. Within 1.5 eV of the Fermi level it is lowest (0.24) at −0.15 eV."]}, "run_times": {"this_property": ["Our DFT code, r²SCAN single point with density of states (9 atoms, 441 k-points, 2,448-point k-mesh for the density of states): 25 s on 16 vCPUs (AMD EPYC)."]}}